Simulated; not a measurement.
{"property": "hyperfine couplings of a paramagnetic defect, as ESR and ENDOR would see them", "host": "bulk hexagonal BN", "formula": "BN", "defect": "Be on a site of B next to C on a site of B", "symbol": "Be_B–C_B", "charge": -1, "spin_S": "1/2", "method": "Every coupling is calculated by DFT, and not measured, in the plane-wave PAW program VASP 6.6.1 (a patched build), with the tensors as in Szász, Hornos, Marsman and Gali (Phys. Rev. B 88, 075202). Each is under its method's name: the screened hybrid HSE06; DD-PBE0, an unscreened hybrid with a share of 1/ε∞ = 0.262 of exact exchange (with ε∞ from r²SCAN in our DFT code); the meta-GGA r²SCAN; or the GGA PBEsol. With less exact exchange a trapped carrier tends to spread further. The cell has 168 sites, on the measured lattice (Wyckoff, Crystal Structures, volume 1, 1963), with the Γ point alone, a cutoff of 400 eV and the PAW files B, Be_sv, C and N. The starting structure and the spin came from an earlier search over sites, shapes and spins, in r²SCAN and HSE06 in our DFT code. HSE06 relaxed it at that spin, aiming at forces under 0.05 eV/Å. Each method was then made self-consistent at that one structure and spin, from HSE06's orbitals. The contact term includes VASP's perturbative term for the core's polarisation at B, C and N, which VASP finds with a GGA's potential in every method. The calculation is scalar-relativistic, with no spin–orbit coupling, and so has no g shift and no orbital term. It has no vibrations either. Nuclear spins, moments and abundances are from EasySpin's table, after Stone (IAEA INDC(NDS)-0658 and 0650).", "lab_check": "For nuclei other than transition-metal guests' own, the method passed its check against 73 measured couplings of 45 centres: HSE06's median error in a coupling's size was 7%, with 65 within 30%. DD-PBE0's was 7%, r²SCAN's 10% and PBEsol's 19%. HSE06's median error in 16 measured quadrupole couplings' sizes was 8%, and 58 of 71 centres had the point group of their source's model. Signs weren't checked, and many of the measured values were read from abstracts or from others' tables. Another 8 measured centres have no finished calculation.", "known_error": "In tests in HSE06 on a few centres, the largest coupling of the atom with the most spin changed by up to 7% in a cell twice as large (5 centres, in SiC, AlN, Si₃N₄ and HfO₂), by up to 3% with a higher cutoff and finer grids (9 centres), and by under 1% when relaxed further (10). In the first two of those tests, weaker couplings changed by up to 11% and 6%. All of those were at the Γ point. For five more centres in smaller cells of InGaZnO₄, In₂O₃ and ZnO, three of them at a mean-value point, the higher cutoff and finer grids changed none by over 4%. In narrower gaps the spin reaches further, and the errors are larger: for Se⁺ in Si, in PBEsol, 512 sites on a mesh changed the nearest Si's coupling by about 20%, and a weaker one by over a factor of two. Each PAW file was tested on a few small radicals or free ions, against all-electron X2C in PySCF in the same functional, with the coupling's operator by our own code. Each isotope below has VASP's error in a for the worst test with s-like spin, and for the worst with pure p or d spin, whose a comes from polarisation alone, where there was such a test. Those errors are percentages of the all-electron HSE06 value, and a positive one lies on the side away from zero. With p or d spin, much of r²SCAN's and PBEsol's difference from HSE06 in a is this error in the core's treatment, so b and the atoms' spins compare the functionals more fairly. The field gradients weren't tested in that way. Quadrupole couplings of B, Zn, Ga, Ge and In may be somewhat off. Searching 61 defects again, with three times the random moves, found a lower state at 7 of their 183 stable charges (4%).", "definitions": "Couplings are for H = S·A·I, with the state's whole spin S, and include the sign of the isotope's magnetic moment. The isotropic part a is the contact term. The axial part b is half of the dipolar principal value of largest size, so an axial tensor has a + 2b along its axis and a − b across it. At g = 2, 28.0 MHz splits a line by 1 mT. Vzz is the electric field gradient's principal value of largest size, and η is |Vxx − Vyy|/|Vzz|. In the methods other than HSE06, b and Vzz are from the principal values whose axes lie nearest to HSE06's. An atom's spin is the net spin, in electrons, of all the space that is nearer to it than to any other atom, so a vacancy's is shared among its neighbours. The parts by angular momentum are those within its PAW sphere, which misses much of a diffuse orbital and can take in some of a neighbour's. Places are in Å from the defect's middle. They and the axes are in the Cartesian frame of the primitive cell below. A small v is a vacancy.", "notes": ["The quadrupole coupling of Be may be somewhat too large, through its PAW file.", "In r²SCAN the a of Be is a little rough. "], "structure_in_HSE06": {"in_words": "One C lies on a 3-fold site of B, with 3 N at 1.36 to 1.42 Å. One Be lies on a 3-fold site of B, with 3 N at 1.55 to 1.56 Å. Those two atoms are 2.53 Å apart.", "atoms_as_element_x_y_z_spin": ["C 0.63 1.10 0.00 0.51", "Be -0.63 -1.10 0.00 0.01", "N -0.58 0.47 0.00 0.03", "N 0.64 2.50 -0.01 0.02", "N 1.84 0.37 -0.01 0.01", "N 0.71 -1.88 -0.01 0.00", "N -1.97 -1.88 0.00 0.00"]}, "spin_on_all_atoms_by_element": {"HSE06": {"B": 0.35, "Be": 0.01, "C": 0.51, "N": 0.13}, "DD-PBE0": {"B": 0.35, "Be": 0.01, "C": 0.51, "N": 0.13}, "r²SCAN": {"B": 0.38, "Be": 0.01, "C": 0.51, "N": 0.1}, "PBEsol": {"B": 0.43, "Be": 0.01, "C": 0.4, "N": 0.16}}, "isotopes": {"¹³C": {"I": "1/2", "γ/2π_MHz/T": 10.708, "natural_abundance_percent": 1.07, "tests_on_radicals": {"with s-like spin": {"all_electron_a_in_HSE06_MHz": 288, "VASP's_error_percent": {"HSE06": 1, "r²SCAN": 9, "PBEsol": 5}}, "with pure p spin": {"all_electron_a_in_HSE06_MHz": 83.2, "VASP's_error_percent": {"HSE06": 5, "r²SCAN": 40, "PBEsol": 19}}, "VASP's_error_in_b_in_HSE06_percent": 3}}, "⁹Be": {"I": "3/2", "γ/2π_MHz/T": -5.983, "Q_barn": 0.0529, "natural_abundance_percent": 100.0, "tests_on_radicals": {"with s-like spin": {"all_electron_a_in_HSE06_MHz": -180, "VASP's_error_percent": {"HSE06": 0, "r²SCAN": -8, "PBEsol": 1}}, "VASP's_error_in_b_in_HSE06_percent": -4}}, "¹¹B": {"I": "3/2", "γ/2π_MHz/T": 13.663, "Q_barn": 0.04059, "natural_abundance_percent": 80.1, "tests_on_radicals": {"with s-like spin": {"all_electron_a_in_HSE06_MHz": 375, "VASP's_error_percent": {"HSE06": 1, "r²SCAN": 2, "PBEsol": 4}}, "with pure p spin": {"all_electron_a_in_HSE06_MHz": -22.0, "VASP's_error_percent": {"HSE06": 99, "r²SCAN": -81, "PBEsol": 5}}, "VASP's_error_in_b_in_HSE06_percent": 2}}, "¹⁴N": {"I": "1", "γ/2π_MHz/T": 3.078, "Q_barn": 0.02044, "natural_abundance_percent": 99.632, "tests_on_radicals": {"with s-like spin": {"all_electron_a_in_HSE06_MHz": 127, "VASP's_error_percent": {"HSE06": 2, "r²SCAN": 13, "PBEsol": 5}}, "with pure p spin": {"all_electron_a_in_HSE06_MHz": 26.2, "VASP's_error_percent": {"HSE06": 6, "r²SCAN": 67, "PBEsol": 22}}, "VASP's_error_in_b_in_HSE06_percent": 3}}}, "about_the_shells": "No symmetry was imposed on the runs. The approximate point group has those of the crystal's operations that keep the nearby atoms within 0.07 Å (0.2 Å in a flexible network, if its bonds match), and the main spins and their couplings within 15%, in HSE06 or on a mesh if one was run. Spins and tensors are averaged over it, since the supercell and its k-point often have less symmetry than the defect. Where they split like nuclei by more than that, the group found is too low. A shell is the nuclei of one element that lie about as far from the defect's middle and whose principal values match within about 5% of the largest, by symmetry or by chance. Its values are their mean, and its place, neighbours and axis are those of one of them. Only the defect's own atoms, those with the most spin and the most strongly coupled are given, and none that lies nearly as close to the defect's image in the next cell. The values are for one frozen structure, whose spin can be gathered on fewer atoms than ESR finds. A real centre that hops or tunnels between like distortions shows their average, and one on another of the host's sites may differ.", "approximate_point_group": "Cs", "shells": [{"nucleus": "¹³C", "count": 1, "role": "the defect's own and the one with the most spin in HSE06", "place_Å": "0.63 1.10 0.00", "neighbours": "3 N at 1.36 to 1.42 Å", "spin_on_each_atom": {"HSE06": 0.506, "DD-PBE0": 0.512, "r²SCAN": 0.508, "PBEsol": 0.401}, "spin_in_its_sphere_in_HSE06": {"s": 0.022, "p": 0.325}, "isotropic_a_MHz": {"HSE06": 75.1, "DD-PBE0": 76.4, "r²SCAN": 115, "PBEsol": 38.6}, "core's_part_of_a_in_HSE06_MHz": -77.8, "axial_b_MHz": {"HSE06": 63.1, "DD-PBE0": 63.8, "r²SCAN": 66.1, "PBEsol": 50.2}, "principal_values_in_HSE06_MHz": [201, 12.0, 11.9], "axis_of_b_in_HSE06": "0.00 0.00 1.00"}, {"nucleus": "⁹Be", "count": 1, "role": "the defect's own", "place_Å": "-0.63 -1.10 0.00", "from_the_nearest_atom_with_the_most_spin_Å": 2.53, "neighbours": "3 N at 1.55 to 1.56 Å", "spin_on_each_atom": {"HSE06": 0.012, "DD-PBE0": 0.012, "r²SCAN": 0.012, "PBEsol": 0.012}, "spin_in_its_sphere_in_HSE06": {"p": 0.004}, "isotropic_a_MHz": {"HSE06": -0.16, "DD-PBE0": -0.15, "r²SCAN": -0.21, "PBEsol": 0.0}, "axial_b_MHz": {"HSE06": -0.23, "DD-PBE0": -0.23, "r²SCAN": -0.22, "PBEsol": -0.19}, "principal_values_in_HSE06_MHz": [-0.62, 0.18, -0.05], "axis_of_b_in_HSE06": "0.26 0.97 0.00", "quadrupole_coupling_eQVzz/h_MHz": {"HSE06": 2.38, "DD-PBE0": 2.38, "r²SCAN": 2.28, "PBEsol": 2.34}, "η_in_HSE06": 0.13}, {"nucleus": "¹¹B", "count": 1, "place_Å": "-1.85 1.09 0.00", "from_the_nearest_atom_with_the_most_spin_Å": 2.47, "neighbours": "3 N at 1.41 to 1.48 Å", "spin_on_each_atom": {"HSE06": 0.082, "DD-PBE0": 0.082, "r²SCAN": 0.084, "PBEsol": 0.077}, "spin_in_its_sphere_in_HSE06": {"s": 0.003, "p": 0.045}, "isotropic_a_MHz": {"HSE06": 5.36, "DD-PBE0": 5.64, "r²SCAN": 12.0, "PBEsol": 3.67}, "core's_part_of_a_in_HSE06_MHz": -8.73, "axial_b_MHz": {"HSE06": 5.49, "DD-PBE0": 5.48, "r²SCAN": 5.7, "PBEsol": 5.31}, "principal_values_in_HSE06_MHz": [16.3, -1.3, 1.04], "axis_of_b_in_HSE06": "0.00 0.00 1.00", "quadrupole_coupling_eQVzz/h_MHz": {"HSE06": 3.12, "DD-PBE0": 3.14, "r²SCAN": 3.13, "PBEsol": 2.89}, "η_in_HSE06": 0.24}, {"nucleus": "¹⁴N", "count": 1, "place_Å": "1.84 0.37 -0.01", "from_the_nearest_atom_with_the_most_spin_Å": 1.42, "neighbours": "1 C at 1.42 Å and 2 B at 1.44 to 1.48 Å", "spin_on_each_atom": {"HSE06": 0.014, "DD-PBE0": 0.014, "r²SCAN": 0.009, "PBEsol": 0.02}, "spin_in_its_sphere_in_HSE06": {"s": -0.003, "p": -0.014}, "isotropic_a_MHz": {"HSE06": -8.02, "DD-PBE0": -8.16, "r²SCAN": -6.63, "PBEsol": -5.82}, "core's_part_of_a_in_HSE06_MHz": 0.76, "axial_b_MHz": {"HSE06": 0.55, "DD-PBE0": 0.56, "r²SCAN": 0.52, "PBEsol": 0.57}, "principal_values_in_HSE06_MHz": [-8.68, -8.47, -6.91], "axis_of_b_in_HSE06": "0.00 0.00 1.00", "quadrupole_coupling_eQVzz/h_MHz": {"HSE06": 2.31, "DD-PBE0": 2.32, "r²SCAN": 2.35, "PBEsol": 2.17}, "η_in_HSE06": 0.2}, {"nucleus": "¹⁴N", "count": 1, "place_Å": "-0.58 0.47 0.00", "from_the_nearest_atom_with_the_most_spin_Å": 1.36, "neighbours": "1 C at 1.36 Å, 1 B at 1.41 Å and 1 Be at 1.56 Å", "spin_on_each_atom": {"HSE06": 0.034, "DD-PBE0": 0.034, "r²SCAN": 0.026, "PBEsol": 0.042}, "spin_in_its_sphere_in_HSE06": {"s": -0.003, "p": -0.001}, "isotropic_a_MHz": {"HSE06": -6.96, "DD-PBE0": -7.1, "r²SCAN": -4.87, "PBEsol": -5.21}, "core's_part_of_a_in_HSE06_MHz": -0.28, "axial_b_MHz": {"HSE06": 1.53, "DD-PBE0": 1.51, "r²SCAN": 1.28, "PBEsol": 1.68}, "principal_values_in_HSE06_MHz": [-8.66, -8.32, -3.91], "axis_of_b_in_HSE06": "0.00 0.00 1.00", "quadrupole_coupling_eQVzz/h_MHz": {"HSE06": -2.7, "DD-PBE0": -2.7, "r²SCAN": -2.79, "PBEsol": -2.74}, "η_in_HSE06": 0.86}, {"nucleus": "¹⁴N", "count": 1, "place_Å": "0.64 2.50 -0.01", "from_the_nearest_atom_with_the_most_spin_Å": 1.4, "neighbours": "1 C at 1.40 Å and 2 B at 1.44 to 1.46 Å", "spin_on_each_atom": {"HSE06": 0.017, "DD-PBE0": 0.017, "r²SCAN": 0.012, "PBEsol": 0.021}, "spin_in_its_sphere_in_HSE06": {"s": -0.003, "p": -0.011}, "isotropic_a_MHz": {"HSE06": -7.23, "DD-PBE0": -7.34, "r²SCAN": -5.66, "PBEsol": -5.39}, "core's_part_of_a_in_HSE06_MHz": 0.59, "axial_b_MHz": {"HSE06": 0.62, "DD-PBE0": 0.63, "r²SCAN": 0.56, "PBEsol": 0.6}, "principal_values_in_HSE06_MHz": [-7.92, -7.79, -6.0], "axis_of_b_in_HSE06": "0.00 0.00 1.00", "quadrupole_coupling_eQVzz/h_MHz": {"HSE06": 1.94, "DD-PBE0": 1.95, "r²SCAN": 1.98, "PBEsol": 1.81}, "η_in_HSE06": 0.23}, {"nucleus": "¹¹B", "count": 1, "place_Å": "1.88 3.23 -0.01", "from_the_nearest_atom_with_the_most_spin_Å": 2.47, "neighbours": "3 N at 1.44 to 1.45 Å", "spin_on_each_atom": {"HSE06": 0.039, "DD-PBE0": 0.039, "r²SCAN": 0.041, "PBEsol": 0.042}, "spin_in_its_sphere_in_HSE06": {"s": 0.002, "p": 0.021}, "isotropic_a_MHz": {"HSE06": 2.96, "DD-PBE0": 3.04, "r²SCAN": 5.76, "PBEsol": 2.34}, "core's_part_of_a_in_HSE06_MHz": -4.12, "axial_b_MHz": {"HSE06": 2.34, "DD-PBE0": 2.31, "r²SCAN": 2.48, "PBEsol": 2.77}, "principal_values_in_HSE06_MHz": [7.64, 1.57, -0.35], "axis_of_b_in_HSE06": "0.00 0.00 1.00", "quadrupole_coupling_eQVzz/h_MHz": {"HSE06": 3.43, "DD-PBE0": 3.46, "r²SCAN": 3.45, "PBEsol": 3.13}, "η_in_HSE06": 0.03}, {"nucleus": "¹¹B", "count": 1, "place_Å": "1.88 -1.11 -0.01", "from_the_nearest_atom_with_the_most_spin_Å": 2.54, "neighbours": "3 N at 1.40 to 1.48 Å", "spin_on_each_atom": {"HSE06": 0.039, "DD-PBE0": 0.039, "r²SCAN": 0.042, "PBEsol": 0.045}, "spin_in_its_sphere_in_HSE06": {"s": 0.002, "p": 0.02}, "isotropic_a_MHz": {"HSE06": 3.09, "DD-PBE0": 3.16, "r²SCAN": 6.08, "PBEsol": 2.67}, "core's_part_of_a_in_HSE06_MHz": -3.88, "axial_b_MHz": {"HSE06": 2.25, "DD-PBE0": 2.21, "r²SCAN": 2.45, "PBEsol": 2.85}, "principal_values_in_HSE06_MHz": [7.59, 1.77, -0.08], "axis_of_b_in_HSE06": "0.00 0.00 1.00", "quadrupole_coupling_eQVzz/h_MHz": {"HSE06": 3.37, "DD-PBE0": 3.39, "r²SCAN": 3.38, "PBEsol": 3.05}, "η_in_HSE06": 0.35}], "agreement_between_methods": {"about": "Each is against HSE06. The overlap is 1 − Σ|s − s′|/Σ(|s| + |s′|) over all atoms, and is 1 where their spins are the same. The counts and the mean are over the shells above that have a principal value of 5 MHz or more in HSE06, and the mean is of the changes' sizes, in the principal value whose axis lies nearest to that of HSE06's largest. DD-PBE0 has nearly HSE06's share of exact exchange in this host, so their agreement is little test.", "DD-PBE0": {"overlap_of_the_atoms'_spins": 0.99, "shells_with_the_same_sign_of_a": "7 of 7", "same_strongest_shell": true, "mean_change_in_the_largest_principal_value_percent": 1}, "r²SCAN": {"overlap_of_the_atoms'_spins": 0.97, "shells_with_the_same_sign_of_a": "7 of 7", "same_strongest_shell": true, "mean_change_in_the_largest_principal_value_percent": 31}, "PBEsol": {"overlap_of_the_atoms'_spins": 0.89, "shells_with_the_same_sign_of_a": "7 of 7", "same_strongest_shell": true, "mean_change_in_the_largest_principal_value_percent": 18}}, "host_crystal": {"space_group": "P6_3/mmc", "primitive_cell_Å": ["2.5040 0.0000 0.0000", "-1.2520 2.1685 0.0000", "0.0000 0.0000 6.6610"], "supercell_matrix": [[-2, 3, -1], [-2, 3, 1], [5, 3, -1]], "nearest_image_Å": 12.8}, "run_times": ["a rough start in PBEsol or PBEsol+U, an HSE06 relaxation, and the couplings in HSE06 and then in the three other methods, in VASP (168 atoms): 4,026 s on 16 vCPUs (Intel Xeon)."]}